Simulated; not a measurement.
{"formula": "Rb3La2HoTe6", "space_group": "C2/m", "property": "band gap", "method": {"name": "HSE06, without phonons or spin–orbit coupling", "program": "our DFT code", "known_error": "In our tests on six semiconductors with 4f electrons in the core, HSE06's gap was narrower than the measured one, mostly an edge of absorption, by 0.35 eV on average and by up to 0.6."}, "notes": ["Spin–orbit coupling, which is left out, may narrow this gap.", "In our tests on 257 tellurides, it took 0.2 eV off the gap in the median, and up to 0.6.", "HSE06's band edges were sought on its k-mesh, at points where the ground state's bands lie at or near their edges, and where its own levels pointed to a narrower gap. So a place that symmetry doesn't fix is usually taken from those bands, and is only rough.", "Real 4f levels can lie within the gap, and absorb light below it.", "The gap with spin–orbit coupling isn't calculated, since our PAW files with 4f electrons in the core are only scalar-relativistic.", "Coordinates of k are in the reciprocal axes of the conventional cell.", "The remaining notes are on the crystal's structure and ground state.", "Ho is calculated as trivalent, with its 4f electrons held in the core, so their moment and levels are left out. Its PAW file is pslibrary's, regenerated with an added f projector that was set by agreement with VASP."], "values": {"band_gap_eV": 2.15, "gap_type": "indirect", "valence_top_at": "Γ", "conduction_bottom_at": "zone-boundary point k = (0, 1, 0)", "least_direct_gap_eV": 2.6, "least_direct_gap_at": "near k = (0.03, 0.89, −0.04)", "band_gap_with_spin_orbit_eV": null}, "structure": {"cell": {"a": 8.016, "b": 13.886, "c": 8.838, "beta": 107.63}, "sites": [["Rb", "2a", 0, 0, 0], ["Rb", "4g", 0, 0.3296, 0], ["La", "4h", 0, 0.1662, 0.5], ["Ho", "2d", 0, 0.5, 0.5], ["Te", "4i", 0.2489, 0, 0.7077], ["Te", "8j", 0.229, 0.3396, 0.7062]], "relaxed_in": "r²SCAN+rVV10", "starting_structure": "a calculated one from the Alexandria database"}, "ground_state": {"method": "r²SCAN+rVV10", "program": "our DFT code", "energy_above_hull_meV_per_atom": 6, "band_gap_eV": 1.84, "magnetic_order_without_4f_moments": "none"}, "run_times": {"this_property": ["Our DFT code, HSE06 single point with band energies (12 atoms, 3×3×3 k-mesh, bands at 8 k-points): 7.5 min on 16 vCPUs (Intel Xeon)."]}}